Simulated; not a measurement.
{"formula": "TiSnTe2", "space_group": "R-3m", "property": "band gap", "method": {"name": "HSE06, without phonons or spin–orbit coupling", "program": "dft", "known_error": "In our tests HSE06 left no gap in two magnets that are measured to have one of about 1 eV or more."}, "notes": ["The calculation keeps the crystal's symmetry, so it could miss a gap that needs orbitals or charges to order, or atoms to pair."], "caution": "The crystal's structure or ground state is in some doubt; see the notes after the results.", "structure": {"cell": {"a": 3.678, "c": 29.234}, "sites": [["Ti", "3a", 0, 0, 0], ["Sn", "3b", 0, 0, 0.5], ["Te", "6c", 0, 0, 0.3925]], "relaxed_in": "r²SCAN+rVV10", "starting_structure": "a calculated one from the Alexandria database"}, "values": {"band_gap_eV": 0.0, "sizes_of_the_largest_moments_within_atomic_spheres_μB": {"Ti": 0.57}}, "ground_state": {"method": "r²SCAN+rVV10", "program": "dft", "energy_above_hull_meV_per_atom": 140, "band_gap_eV": 0.0, "band_gap_with_spin_orbit_eV": 0.0, "magnetic_order": "antiferromagnetic", "kind_of_order_is_decided_in_this_method": false}, "notes_on_the_results": {"notes": ["The remaining notes are on the crystal's structure and ground state.", "The magnetic order is undecided, since the lowest states are too close to rank with confidence. DFT often gives a metal weak moments that the real one lacks, so this one's may not be real."]}, "run_times": {"this_property": ["HSE06 single point with band energies (8 atoms, 100 k-points, bands at 8 k-points, spin-polarised): 1.9 min on 16 vCPUs (Intel Xeon).", "HSE06 single point with band energies (8 atoms, 100 k-points, bands at 8 k-points, spin-polarised): 83 s on 32 vCPUs (Intel Xeon).", "PBEsol+U single point (8 atoms, 16 k-points, spin-polarised): 10 s on 4 vCPUs (Intel Xeon).", "PBEsol+U search for the lowest filling of the orbitals (8 atoms, 16 k-points, spin-polarised, light settings): 3.2 min on 4 vCPUs (Intel Xeon).", "PBEsol+U single point, 5 runs (8 atoms, 16 k-points, spin-polarised): 8 to 13 s each on 4 vCPUs (Intel Xeon), summing to 50 s.", "Together these used 91 vCPU-minutes."]}}